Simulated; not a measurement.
{"formula": "SmMo2O7F", "space_group": "P2/c", "property": "relaxed structure and formation energy", "method": {"name": "r²SCAN", "program": "our DFT code", "known_error": "On compounds of trivalent lanthanides with 4f in the core in our tests, it missed measured volumes by 1.5% and five formation enthalpies by 0.1 eV per atom on average. Its competing phases and elements may have used any of our builds. Put on one zero, their energies agreed within 0.13 meV per atom in nine of ten, but about one magnetic run in fifty ended in another state."}, "notes": ["A learned potential took the relaxation's first steps, and DFT finished it. No distortion of lower symmetry was looked for, except any that an order of spins or orbitals brings, so the crystal may be unstable against one.", "The hull is built from a list of measured and predicted phases of these elements, in the same method. Most of those were relaxed by a learned potential and then loosely by DFT, which in a few left the potential's cell as it was.", "A label such as O1 counts that element's sites, in the structure's order.", "Our list of phases has no other structure of this formula, so none was compared.", "Sm is calculated as trivalent, with its 4f electrons held in the core, so their moment and levels are left out. Its PAW file is pslibrary's, regenerated with an added f projector that was set by agreement with VASP.", "Holding 4f in the core leaves false steps in formation energy from one lanthanide to the next. In our tests against measurement, and relative to La₂O₃, the sesquioxides in plain r²SCAN are bound too weakly by 0.4 eV for each Pr, 0.25 for Nd and 0.1 for Sm, and too strongly by up to 0.1 for Tb to Er and 0.2 for Tm. Gd's and Lu's, with 4f in the valence, are 0.15 and 0.2 too weak on that scale. The steps are smaller in alloys. The energy above the hull mostly cancels these steps. A frozen 4f shell overstates the lanthanides' contraction. In our r²SCAN tests against measured cells, insulators' volumes were typically 2% too large with Pr or Nd and 1 to 2% too small with Dy to Tm, against 0.5% too large with Y, La or Lu. Sm's empty 4f level may really lie below the conduction band, and narrow the gap.", "The gap in r²SCAN is usually too narrow, unless a real 4f level lies inside it."], "values": {"formation_energy_eV_per_atom": -2.687, "energy_above_hull_meV_per_atom": 13, "band_gap_eV": 3.55, "gap_is_direct": true, "least_direct_gap_eV": 3.55, "density_g_per_cm3": 4.66, "volume_Å3_per_atom": 15.32, "magnetic_order_without_4f_moments": "none", "dimensions_of_bonding": 3, "is_polar": false, "nearest_neighbours_Å": {"Mo–O": 1.7, "Sm–F": 2.21}, "neighbours": {"Sm": "2 F at 2.21 Å and 5 O (4 at 2.37 and 1 at 2.43 Å) [SmF₂O₅ pentagonal bipyramid]", "Mo": "5 O at 1.70 to 2.16 Å [distorted MoO₅ square pyramid; 1 more O at 2.72 Å]", "O1": "2 Mo at 1.96 Å (138° apart) and 1 Sm at 2.43 Å", "O2": "2 Mo at 1.87 and 2.16 Å and 1 Sm at 2.37 Å", "O3": "1 Mo at 1.74 Å and 1 Sm at 2.37 Å", "O4": "1 Mo at 1.70 Å", "F": "2 Sm at 2.21 Å (179° apart)"}, "shortest_distances_of_other_pairs_Å": {"Mo–Mo": 3.21, "Sm–Mo": 3.62}, "lowest_mixture_of_other_formulas": [{"formula": "Sm2Mo4O15", "space_group": "P-1", "share_of_atoms": 0.636, "formation_energy_eV_per_atom": -2.6, "structure_is_from": "the Materials Project"}, {"formula": "MoO3", "space_group": "P2_1/c", "share_of_atoms": 0.242, "formation_energy_eV_per_atom": -2.069, "structure_is_from": "the Materials Project"}, {"formula": "SmF3", "space_group": "Pnma", "share_of_atoms": 0.121, "formation_energy_eV_per_atom": -4.491, "structure_is_from": "the Materials Project"}], "energy_above_that_mixture_meV_per_atom": 13}, "structure": {"cell": {"a": 4.415, "b": 6.697, "c": 11.402, "beta": 90.63}, "sites": [["Sm", "2e", 0, 0.1961, 0.25], ["Mo", "4g", 0.104, 0.3367, 0.5952], ["O", "2e", 0, 0.5595, 0.25], ["O", "4g", 0.0011, 0.3532, 0.4361], ["O", "4g", 0.0191, 0.0889, 0.6266], ["O", "4g", 0.4885, 0.3477, 0.5985], ["F", "2f", 0.5, 0.1986, 0.25]], "relaxed_in": "r²SCAN", "before_relaxation": {"source": "a guess, made by putting other elements into another crystal's structure, and relaxing or resizing it with learned potentials", "space_group": "P2/c", "cell": {"a": 4.41, "b": 6.696, "c": 11.45, "beta": 90.47}, "sites": [["Sm", "2e", 0, 0.193, 0.25], ["Mo", "4g", 0.0989, 0.3393, 0.5956], ["O", "2e", 0, 0.5551, 0.25], ["O", "4g", 0.0024, 0.351, 0.4362], ["O", "4g", 0.0142, 0.0922, 0.6274], ["O", "4g", 0.4793, 0.3478, 0.5992], ["F", "2f", 0.5, 0.1838, 0.25]]}}, "notes_on_the_results": {"notes": ["Through its 5 O and 2 F, Sm shares edges with 2 Mo, and corners with 2 Sm and 4 Mo. Through its 5 O, Mo shares edges with 1 Sm and 1 Mo, and corners with 2 Sm and 1 Mo (Mo–O–Mo 138°).", "The formation energy is relative to rhombohedral Sm, bcc Mo, O₂ molecules and F₂ molecules.", "The MoO₃ in the mixture lies 28 meV per atom below a measured form, which is in space group Pnma (COD 9014987).", "The relaxed crystal is itself among the listed phases, one built by analogy with a form of YMo₂O₇F.", "No moments survive from a start with parallel spins.", "The band gap is direct, at the zone-boundary point k = (0.5, 0.5, 0). Here k is in the reciprocal axes of the conventional cell."]}, "run_times": {"relaxation_and_ground_state": ["The learned potential PET-OMat, first guess at the structure, which DFT may not use (22 atoms): 10 s on 4 vCPUs (AMD EPYC).", "Our DFT code, r²SCAN single point (22 atoms, 30 k-points, spin-polarised): 22 s on 4 vCPUs (Intel Xeon).", "Our DFT code, r²SCAN single point (22 atoms, 112 k-points): 13 s on 16 vCPUs (Intel Xeon).", "Our DFT code, r²SCAN relaxation (22 atoms, 30 k-points, 8 steps): 13 s on 16 vCPUs (Intel Xeon).", "Our DFT code, r²SCAN single point with band energies, 3 runs (22 atoms, 30 k-points): from 16 s (bands at 84 k-points) to 24 s (bands at 54 k-points) on 16 vCPUs (Intel Xeon), summing to 63 s.", "Together these used 26 vCPU-minutes."]}}